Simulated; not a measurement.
{"formula": "K3Mo2Cl9", "space_group": "P6_3/m", "property": "orbital make-up of the electronic states", "method": {"name": "r²SCAN+U+rVV10 (U = 2.7 eV on Mo), with Löwdin's projections of the states", "program": "our DFT code", "known_error": "In our tests on eleven compounds of Cr to Ni, VASP's U, which acts on other orbitals than our DFT code's, gave the d states 1 to 9 points more of the valence edge, in one made the lowest empty state another band's, and moved the d states' centre up by up to 0.4 eV and the anion's p down by up to 0.6 in the five where those were compared, while another choice of orbitals often changes a share by 10 to 60% of itself."}, "notes": ["Our DFT code projects the states on free atoms' orbitals, made orthogonal by Löwdin's method, and our own script averages over energy, so counts and shares are approximate.", "A shell's centre is the mean energy of the middle 80% of its filled states, over all its element's atoms, and its marks are the means around their 10% and 90% points. Its count includes its share of the bonds, so a formally empty shell has one too.", "Energies are from the valence-band top, and states are counted down to −17 eV. A shell may have gaps between its marks, so its centre is a mean and needn't be a level. Weight in a distant band can pull a mark far out, and the centre too.", "The U lowers the filled states of the shell that it acts on and raises the empty ones, so these figures depend on its size.", "The shares of the highest filled and the lowest empty state are means over any states that are degenerate with them. Those within 0.3 eV can differ, since a flatter band nearby can outweigh that state.", "The rest of the states lies in shells that aren't named, such as most elements' outer s, or in no orbital, as between the atoms. Most metals' empty p shells aren't projected on, so their neighbours' counts and shares take in part of that weight.", "The remaining notes are on the crystal's structure and ground state.", "r²SCAN+U+rVV10 can choose the wrong magnetic order, or give one to a crystal that really has none."], "caution": "The crystal's structure or ground state is in some doubt; see the notes after the results.", "structure": {"cell": {"a": 6.967, "c": 17.639}, "sites": [["K", "2a", 0, 0, 0.25], ["K", "4f", "1/3", "2/3", 0.0611], ["Mo", "4f", "1/3", "2/3", 0.6616], ["Cl", "6h", -0.0046, 0.4574, 0.25], ["Cl", "12i", 0.1245, 0.3378, 0.5868]], "relaxed_in": "r²SCAN+U+rVV10 (U = 2.7 eV on Mo)", "starting_structure": "a measured one from the Crystallography Open Database"}, "values": {"filled_shells": {"K 3p": {"electrons_per_atom": 6.0, "centre_eV": -12.15, "lower_mark_eV": -12.4, "upper_mark_eV": -12.0}, "Mo 4d": {"electrons_per_atom": 4.6, "centre_eV": -2.59, "lower_mark_eV": null, "upper_mark_eV": -0.1}, "Cl 3p": {"electrons_per_atom": 5.5, "centre_eV": -2.23, "lower_mark_eV": -4.0, "upper_mark_eV": -0.8}}, "shares_within_0.3_eV_of_the_valence_band_top_percent": {"Cl 3p": 55, "Mo 4d": 43, "the rest": 2}, "shares_within_0.3_eV_of_the_conduction_band_bottom_percent": {"Mo 4d": 64, "Cl 3p": 26, "the rest": 10}, "shares_of_the_highest_filled_state_percent": {"Cl 3p": 56, "Mo 4d": 42, "the rest": 1}, "shares_of_the_lowest_empty_state_percent": {"Mo 4d": 62, "Cl 3p": 26, "the rest": 12}}, "ground_state": {"method": "r²SCAN+U+rVV10", "program": "our DFT code", "energy_above_hull_meV_per_atom": 16, "magnetic_order": "antiferromagnetic"}, "notes_on_the_results": {"notes": ["Part of Mo 4d lies far down, among the s bands, which pull its lower mark down to −6.4 eV, so that isn't given as a value.", "The highest energy at which K 3p holds most of the states is −11.99 eV, and the next band begins 7.00 eV above that.", "The remaining notes are on the crystal's structure and ground state.", "Its cell's c ends 6% longer than in the measured structure from which it began, which is beyond the usual error.", "The gap in r²SCAN+U+rVV10 may be too narrow, but a U on Mo or W can also open a gap in a crystal that is really a metal.", "A U works against bonds between atoms of Mo or W, and favours moments in their place: in our tests with r²SCAN, it removed the pairs of MoO₂'s measured structure, and took the real La₂Mo₂O₇ from 9 to 67 meV per atom above the hull. Here such atoms have moments and lie near enough to bond, so those moments, the structure and any gap may be false, and the crystal may seem more stable than it is."]}, "run_times": {"this_property": ["Our DFT code, r²SCAN+U+rVV10 single point with density of states (28 atoms, 48 k-points, 324-point k-mesh for the density of states, spin-polarised): 4.8 min on 16 vCPUs (AMD EPYC)."]}}